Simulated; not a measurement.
{"formula": "HfPtSi", "space_group": "F-43m", "property": "refractive index and optical absorption", "method": {"name": "r²SCAN by independent particles, moved to HSE06's gap, without excitons, local fields, phonons or spin–orbit coupling", "program": "dft", "known_error": "In our tests on 54 crystals with direct gaps over 1.2 eV, it missed the refractive index measured below the gap by 3% on average, while Abbe numbers were about a quarter too high, and absorption near the edge was often only half the measured."}, "notes": ["The onsets share the error of HSE06's gap. In our tests on nine compounds of Pd, Pt or Ir without moments, none an oxide, fluoride or chloride, HSE06 missed the measured gap by 0.3 eV on average, either way.", "The remaining notes are on the crystal's structure and ground state.", "In an intermetallic compound, boride, carbide or silicide of a transition metal, the gap in r²SCAN can be too wide as well as too narrow.", "With spin–orbit coupling a gap in r²SCAN is usually too narrow, so it needn't be nearer the real one than the gap without."], "caution": "Some of these results are doubtful; see the notes after them.", "values": {"refractive_index_at_long_wavelengths": 3.65, "electronic_permittivity": 13.3, "refractive_index_at_589_nm": 4.21, "abbe_number": null, "onset_of_direct_absorption_at_1_per_μm_eV": 2.81, "onset_above_band_gap_eV": 1.12, "onset_of_direct_absorption_at_10_per_μm_eV": 2.9, "direct_absorption_at_589_nm_per_μm": 0, "efficiency_of_an_ideal_solar_cell_0.5_μm_thick_by_direct_absorption_percent": 3.7}, "structure": {"cell": {"a": 6.072}, "sites": [["Hf", "4a", 0, 0, 0], ["Pt", "4c", 0.25, 0.25, 0.25], ["Si", "4b", 0.5, 0.5, 0.5]], "relaxed_in": "r²SCAN", "starting_structure": "a calculated one from the Alexandria database"}, "ground_state": {"method": "r²SCAN", "program": "dft", "energy_above_hull_meV_per_atom": 54, "magnetic_order": "none"}, "notes_on_the_results": {"notes": ["Every transition is moved up by 0.35 eV, which makes the least direct gap 2.81 eV, as in HSE06. The band gap in HSE06 is 1.69 eV, and without phonons nothing is absorbed between the two.", "The transition across r²SCAN's least direct gap, at X, is allowed: its Kane energy 2|p|²/m is 1.42 eV, as a mean over polarisations. That is summed over the 2 transitions within about 0.03 eV of the lowest.", "Up to 10 eV, the mean ε₂, smoothed by 0.1 eV, has peaks of 29 at 3.5 eV, 17 at 5.6 eV and 13 at 6.7 eV.", "The index rises by 0.6601 from 656 to 486 nm, for an Abbe number of 4.9, which doesn't count, since with phonons the crystal would absorb some of that light across its indirect gap.", "Sunlight (AM1.5G) offers 22.7 mA/cm² above the band gap of 1.69 eV, of which a film 500 nm thick on a mirror, with no reflection at its front, absorbs 3.0 by direct transitions. With only the radiative loss of a perfect absorber with that gap, a film's efficiency would be 3.7%. With so indirect a gap a real film also absorbs with a phonon's help, as silicon does, and could be far more efficient.", "Spin–orbit coupling, which is left out, widens the least direct gap by 0.07 eV, and may move the onsets by as much.", "The remaining notes are on the crystal's structure and ground state.", "The crystal lies 54 meV per atom above another structure of this formula, a measured one (COD 1522277) in space group Pnma."]}, "run_times": {"this_property": ["HSE06 single point with band energies (3 atoms, 7×7×7 k-mesh, bands at 2 k-points): 15 s on 16 vCPUs (Intel Xeon).", "r²SCAN single point with independent-particle optics (3 atoms, 7×7×7 k-mesh, 46 bands, k·p interpolation between the k-points): 11 s on 4 vCPUs (AMD EPYC).", "r²SCAN single point with independent-particle optics (3 atoms, 7×7×7 k-mesh, 1 k-point for the optics, 16 empty bands): 3 s on 4 vCPUs (AMD EPYC).", "Together these used 4.9 vCPU-minutes."]}}